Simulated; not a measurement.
{"formula": "CsVF5", "space_group": "C2/c", "property": "band gap and magnetic moments under pressure", "method": {"name": "r²SCAN+U (U = 1 eV on V), from cells of slightly less and more volume with the shape and atoms relaxed, at 0 K", "program": "dft", "known_error": "In our tests of r²SCAN on nine mostly stiff crystals without moments, the gap's dE/d ln V was on average 1.0 eV from the measured one and its dE/dP 7 meV per GPa, though a soft crystal's error per GPa can be many times that, and those tests say nothing of a magnet's slopes."}, "notes": ["The remaining notes are on the crystal's structure and ground state.", "In our tests on five chlorides and bromides, the gap in r²SCAN with a U was up to 1.5 eV too narrow. We have tested no fluoride, whose gap may be several eV too narrow.", "r²SCAN+U can choose the wrong magnetic order, or give one to a crystal that really has none.", "A U can give moments to a compound with one d electron that really has none, as it does the metal SrVO₃, and VO₂, whose ions really pair.", "With a U, an order of the d orbitals can distort a crystal far more than it really does."], "caution": "Some of these results are doubtful; see the notes after them.", "values": {"gap_slope_with_pressure_meV_per_GPa": -38.9, "gap_slope_with_log_volume_eV": 0.79, "least_direct_gap_slope_with_log_volume_eV": 0.86, "log_moment_slope_with_log_volume": 0.02, "hydrostatic_bulk_modulus_GPa": 20.2}, "structure": {"cell": {"a": 11.329, "b": 8.21, "c": 7.691, "beta": 132.75}, "sites": [["Cs", "4e", 0, 0.471, 0.25], ["V", "4a", 0, 0, 0], ["F", "4e", 0, 0.0434, 0.25], ["F", "8f", 0.005, 0.2173, 0.5434], ["F", "8f", 0.2178, 0.0023, 0.7181]], "relaxed_in": "r²SCAN+U (U = 1 eV on V)", "starting_structure": "a calculated one from the Alexandria database"}, "ground_state": {"method": "r²SCAN+U", "program": "dft", "energy_above_hull_meV_per_atom": 47, "band_gap_eV": 1.46, "magnetic_order": "ferromagnetic", "kind_of_order_is_decided_in_this_method": false}, "notes_on_the_results": {"notes": ["With 2% less and more volume (steps of 0.02 in ln V), and the shape and atoms relaxed, in the same magnetic order, the pressure changes by +0.44 and −0.37 GPa, which is a bulk modulus of 20.2 GPa. Each 1% of volume changes a by 0.28%, b by 0.45% and c by 0.22%, and the angles too.", "The r²SCAN+U gap changes by −16 meV when squeezed and by +15 meV when stretched, so dE/d ln V is 0.79 eV and dE/dP is −38.9 meV per GPa.", "The least direct gap changes by −16 meV when squeezed and by +18 meV when stretched, so its dE/d ln V is 0.86 eV and its dE/dP is −42.8 meV per GPa.", "The integral of the spin density's size, which is 0.16 μB per atom, changes by −0.05% when squeezed and by +0.05% when stretched, so d ln m/d ln V is 0.02. The net moment doesn't change.", "Its elastic constants didn't settle whether the structure is mechanically stable, and these results are for it with its symmetry kept.", "A slope of under 1 eV in the volume is within the method's error, so even its sign is unsure.", "The remaining notes are on the crystal's structure and ground state.", "The crystal's structure is within 0.1 Å of space group Imma.", "The crystal's relaxation began in space group Imma with 14 atoms in the primitive cell, and didn't keep that symmetry.", "The crystal lies 47 meV per atom above another structure of this formula, one built by analogy with a form of RbCrF₅, in space group Pmc2_1.", "The magnetic order is undecided, since the lowest states are too close to rank with confidence."]}, "run_times": {"this_property": ["r²SCAN+U relaxation in a fixed cell, 7 runs (14 atoms, 180 k-points, spin-polarised): from 31 s (1 step) to 2.4 min (6 steps) on 16 vCPUs, summing to 9.3 min.", "r²SCAN+U single point with band energies, 3 runs (14 atoms, 180 k-points, spin-polarised): from 33 s (bands at 29 k-points) to 43 s (bands at 59 k-points) on 16 vCPUs (Intel Xeon), summing to 1.9 min.", "Together these used 3.0 vCPU-hours."]}}